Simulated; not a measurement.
{"formula": "Nb2Fe3Zn", "space_group": "R-3m", "property": "magnetocrystalline anisotropy and orbital moments", "method": {"name": "r²SCAN with spin–orbit coupling, in the projected form, by second variation, summed by tetrahedra, without the spins' canting", "program": "dft", "known_error": "On 20 ferromagnetic metals in our tests, given their measured structures and orders, it had the measured easy direction for 16 and the anisotropy constant within a factor of two for 10, but another order can reverse its sign. r²SCAN has no unique form for spins that can tilt. On 60 random magnets with small cells, in the DFT code but with smearing, older PAW data and coarser k-meshes, the spin–orbit part in its multicollinear form, which we trust less, differed from the projected form's by a median of 21%, and had the other sign for 6."}, "notes": ["The anisotropy is for 0 K, and includes the dipolar energy. We haven't tested the orbital moments against measurements.", "The remaining notes are on the crystal's structure and ground state.", "r²SCAN puts the magnetic metals Cr, Fe and Co too low in energy beside many of their compounds, so one that has been made can seem unstable, most of all where that element is among its competing phases.", "r²SCAN can give a metal moments that are too large, or that the real one lacks, and can choose the wrong order."], "values": {"anisotropy_constant_MJ_per_m3": 1.06, "anisotropy_energy_meV_per_magnetic_atom": 0.18, "easy_axis": "c", "direction_is_clear_of_the_k_point_error": true, "orbital_moments_μB": {"spins along c": {"Nb": -0.01, "Fe": 0.048}, "spins along a": {"Nb": -0.008, "Fe": 0.047}}}, "structure": {"cell": {"a": 4.851, "c": 12.181}, "sites": [["Nb", "6c", 0, 0, 0.3747], ["Fe", "9d", 0.5, 0, 0.5], ["Zn", "3a", 0, 0, 0]], "relaxed_in": "r²SCAN", "starting_structure": "a calculated one from the Alexandria database"}, "ground_state": {"method": "r²SCAN", "program": "dft", "energy_above_hull_meV_per_atom": 31, "magnetic_order": "antiferromagnetic"}, "notes_on_the_results": {"notes": ["In the calculated order, spins are parallel out to 4.20 Å, and opposed in all of the Fe–Fe pairs at 4.29 Å and in none at 4.85 Å. The real crystal's pattern can be another.", "Spin–orbit coupling is added to the collinear state by second variation. In r²SCAN the spin moments within atomic spheres are Nb ±0.33, Fe ±2.39 μB. The magnetic atoms are taken to be those of Fe.", "The easy axis is c. Spins at right angles to it, along a, cost 0.182 meV per magnetic atom more, so K = 1.06 MJ/m³, to within about 0.05 from the k-points and how they are summed.", "In meV per magnetic atom, the energy along a less that along c is made of +0.261 from spin–orbit coupling in second variation with smearing, +0.016 from removing the smearing and −0.095 from the dipolar fields between the atoms (without a sample's shape). Half the change in each element's spin–orbit energy is Nb +0.002, Fe +0.226, Zn +0.026. That splits what two elements cause together equally between them, and would add up to the first part if second order were exact.", "Orbital moments are means over a site's atoms, projected on orthogonalised (Löwdin) atomic orbitals, in second variation, and positive where parallel to the atom's spin.", "The dipolar part is summed over the spin density of the run without spin–orbit coupling. It leaves out each atom's field on itself, taking an atom to be all the points that lie nearest to it. With touching spheres as the atoms, it would be −0.093 meV per magnetic atom, in place of −0.095.", "In its projected form, r²SCAN sees the spin density only along the direction that is being tested, so a tilt of the spins away from that direction has no exchange field. Symmetry lets the spins cant when they lie along some of these directions. The projected form leaves out the energy of that canting, which can exceed the whole anisotropy, and reverse its sign.", "The finest k-mesh has 2,048 points. The directions' energies are summed on it by tetrahedra, which have no smearing but converge more slowly with the k-mesh. The density, the spin and orbital moments and the elements' shares have a Gaussian smearing of 0.1 eV. The PAW data and the cutoff, of 561 eV, are the defaults of the DFT code."]}, "run_times": {"this_property": ["r²SCAN single point (12 atoms, 256 k-points, spin-polarised): 24 s on 4 vCPUs (Intel Xeon).", "NumPy and SciPy, dipolar sum over the spin density: 7 s on 4 vCPUs (Intel Xeon).", "r²SCAN single point with force-theorem magnetic anisotropy, continued from the converged state (12 atoms, 256 k-points, 2,048-point k-mesh for the non-self-consistent bands, spin-polarised): 6.0 min on 4 vCPUs (Intel Xeon).", "Together these used 26 vCPU-minutes."]}}